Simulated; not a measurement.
{"formula": "Bi2WO6", "space_group": "Pca2_1", "property": "relaxed structure and ground state", "method": {"name": "LAK", "program": "VASP 6.6.1", "in_general": "The crystal is relaxed with density functional theory in VASP, a plane-wave PAW code, using LAK, a meta-GGA functional, with spin. DFT starts from a learned potential's guess (PET-MAD or PET-OMat) where that lies near the starting structure, and from the starting structure too where the guess goes far. A few collinear magnetic orders are tried wherever a moment survives, and the relaxation keeps the starting symmetry unless such an order lowers it. All this is at 0 K, for perfectly ordered crystals, without zero-point energy, spin–orbit coupling, a Hubbard U or long-range dispersion forces. VASP gives the energies, forces and stresses, and our own optimiser moves the atoms and the cell, with the stress corrected for the finite cutoff.", "caveats": ["Spin–orbit coupling, which is left out, may narrow this gap. In our tests on 266 insulators with bismuth, pooled over methods from PBE and r²SCAN to hybrids and G₀W₀, it took 0.45 eV off the gap in the median, and up to 1.7."]}, "caution": "Some of these results are doubtful; see the notes after them.", "values": {"volume_Å3_per_atom": 14.57, "density_g_per_cm3": 8.83, "formation_energy_eV_per_atom": -1.899, "band_gap_eV": 2.96, "least_direct_gap_eV": 2.96, "magnetic_order": "none"}, "structure": {"cell": {"a": 5.582, "b": 16.723, "c": 5.62}, "sites": [["Bi", "4a", 0.023, 0.0766, 0], ["Bi", "4a", 0.0237, 0.5766, 0.4965], ["W", "4a", -0.0017, 0.7501, 0.0359], ["O", "4a", 0.0851, 0.146, 0.6237], ["O", "4a", 0.0877, 0.6463, 0.1181], ["O", "4a", 0.2262, 0.7746, 0.8244], ["O", "4a", 0.2523, 0.2744, 0.8448], ["O", "4a", 0.2318, 1.0016, 0.2912], ["O", "4a", 0.2318, 0.5016, 0.787]], "relaxed_in": "LAK", "starting_structure": "a measured one from the Crystallography Open Database", "before_relaxation": {"space_group": "Pca2_1", "cell": {"a": 5.434, "b": 16.432, "c": 5.456}, "sites": [["Bi", "4a", 0.0141, 0.0747, 0], ["Bi", "4a", 0.0261, 0.5803, 0.488], ["W", "4a", 0.0016, 0.7512, 0.015], ["O", "4a", 0.045, 0.1388, 0.595], ["O", "4a", 0.071, 0.6435, 0.078], ["O", "4a", 0.205, 0.7651, 0.771], ["O", "4a", 0.212, 0.265, 0.848], ["O", "4a", 0.238, 0.999, 0.282], ["O", "4a", 0.241, 0.5032, 0.773]]}}, "measured": ["Measured at 296 K: a = 5.434 Å, b = 16.432 Å and c = 5.456 Å (Okudera et al., Acta Crystallographica B, 2018; COD 2108252). The relaxed volume is 7.7% larger. In the measured cell, the relaxed fractional coordinates put every atom within 0.30 Å of its measured place."], "notes_on_the_results": {"notes": ["Relaxed Bi₂WO₆: space group Pca2_1, 36 atoms in the primitive cell, 14.57 Å³ per atom, 8.83 g/cm³", "Neighbours: Bi1 and Bi2 have 6 O at 2.20 to 2.65 Å [more O from 3.05 Å]. W has 6 O (4 at 1.79 to 1.87 and 2 at 2.27 Å) [WO₆ octahedron, uneven bonds, angles 79 to 101°]. O1 and O2 have 1 W at 1.86 to 1.87 Å and 2 Bi at 2.44 to 2.57 Å. O3 and O4 have 2 W (1 at 1.79 and 1 at 2.27 Å) (153 to 156° apart). O5 has 4 Bi at 2.20 to 2.65 Å. O6 has 4 Bi (3 at 2.20 to 2.36 and 1 at 2.65 Å). The shortest Bi–Bi distance is 3.78 Å, Bi–W 3.89 Å and W–W 3.95 Å.", "DFT ends in this structure from a learned potential's guess. From the starting structure it ends in a similar one, which isn't clearly lower.", "Formation energy: −1.899 eV per atom, from rhombohedral Bi (space group R-3m), bcc W (space group Im-3m) and O₂ molecules.", "Magnetism: no moments survive from a start with parallel spins.", "Band gap (LAK): 2.96 eV, direct, at Γ. Spin–orbit coupling, which is left out, may narrow this gap. In our tests on 266 insulators with bismuth, pooled over methods from PBE and r²SCAN to hybrids and G₀W₀, it took 0.45 eV off the gap in the median, and up to 1.7."]}, "run_times": {"this_calculation": ["The learned potential PET-MAD, first guess at the structure, which DFT may not use (36 atoms): 10 s on 4 vCPUs (AMD EPYC).", "VASP, LAK single point, 2 runs (36 atoms, 12 k-points, spin-polarised, light settings): 2.8 to 3.6 h each on 4 vCPUs (AMD EPYC).", "VASP, LAK single point (36 atoms, 36 k-points): 8.6 min on 16 vCPUs (AMD EPYC).", "The learned potential PET-OMat, finite-difference Hessian to precondition DFT's relaxation, 5 runs (36 atoms): 10 to 18 s each on 4 vCPUs, summing to 65 s.", "VASP, LAK relaxation, 5 runs (36 atoms): from 16 min (12 k-points, 5 steps) to 26 min (12 k-points, 7 steps) on 16 vCPUs, summing to 1.7 h.", "VASP, LAK single point with band energies (36 atoms, 18 k-points, bands at 34 k-points): 19 min on 16 vCPUs (AMD EPYC).", "Together these used 61 vCPU-hours."]}}